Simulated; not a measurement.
{"material": "amorphous Al₀.₅Y₀.₅O₁.₀₉N₀.₂₇ on 4H-SiC", "family": "amorphous insulators on GaN and silicon carbide", "design": {"channel": "4H-SiC", "host": "Al", "guest": "Y", "share": 0.5, "nitrogen": 0.2}, "what": "one periodic stack of amorphous Al₀.₅Y₀.₅O₁.₀₉N₀.₂₇ and 4H-SiC(0001), with two interfaces", "formula": "Al22Y22C120H24N14O57Si120", "method": "Quenched from the melt with the learned potential PET-MAD, and partly relaxed in r²SCAN with the channel's inner planes held. The barriers use this stack's line-up, HSE06 edges for the channel, and dielectric-dependent PBE0 edges for the vibrating glass. The channel is two mirrored halves, whose backs are capped with hydrogen and face each other across a gap.", "check_against_measurements": {"summary": "Barriers for holes were compared with 18 photoemission values from three groups, mostly of simple oxides on GaN. A change of insulator within one group's values was 0.63 eV off, against 1.03 eV for predicting no change, but among the metal oxides alone it was hardly better than predicting no change. Barriers for electrons failed the same check (1.6 eV off, no better than no change), and oxynitrides, the interface's own dipole and the other properties are unchecked.", "properties": {"barrier for holes": {"bar": "missed, with an error in a change of 0.63 eV, where 0.5 was allowed and predicting no change gives 1.03", "least_change_taken_as_resolved": "0.65 eV"}}, "failed": {"barrier for electrons": "an error in a change of 1.63 eV, against a bar of 0.50 and 1.60 for predicting no change"}}, "known_limit": "Against 12 measured cases on GaN and SiC, ten of this method's conduction edges were within about 0.8 eV, as often high as low. MgO's was about 3 eV too low, and that of an oxide of Al and Ti 1.5 eV too high. So a change in the barrier for electrons between insulators was no better than predicting none.", "caveats": ["By our own rule, a cell is partly crystallised if its cations' strongest Bragg peak is over half a perfect crystal's. Glassy ones have 0.15 to 0.4 of it, and some lie between.", "The hybrid's gaps of these glasses can miss those of real films by about 2 eV either way. Silica's is 9.9 eV against a measured 8.9 (Afanas'ev and Stesmans, 2000), and MgO's barriers on GaN are 2.3 eV for holes and 0.1 for electrons, against a measured 1.2 and 2.8 (Supardan and colleagues, 2019)."], "against_photoemission": "This very pair wasn't compared. In the check's Al₂O₃ on 4H-SiC, the insulator's conduction edge over the channel's valence edge is 0.82 eV below one group's measured value, and the barrier for holes is 0.71 eV above one group's measured value. In the check's Al₂Hf₂O₇ on 4H-SiC, the insulator's conduction edge over the channel's valence edge is 0.24 eV below one group's measured value, and the barrier for holes is 1.01 eV above one group's measured value. Nitrogen moves the valence edge, and this design may miss by another amount.", "quench_ps": 13.8, "partly_crystallised": false, "strongest_bragg_peak_of_the_cations": 0.327, "barriers_ev": {"electrons": 0.641, "holes": 1.115}, "r2scan_gap_at_one_k_point_ev": 0.841, "largest_force_left_ev_angstrom": 0.057, "structure_from_learned_potential": {"lattice_angstrom": [[9.228, 5.328, 0.0], [-9.228, 5.328, 0.0], [0.0, 0.0, 45.364]], "sites_fractional": [["Si", 0.0011, 0.5047, 0.603], ["Si", 0.1593, 0.831, 0.6061], ["Si", 0.0015, 0.0075, 0.6058], ["Si", 0.1685, 0.3386, 0.6035], ["Si", 0.3413, 0.6778, 0.6051], ["Si", 0.3345, 0.1743, 0.6049], ["Si", 0.5033, 0.5028, 0.6056], ["Si", 0.6716, 0.8402, 0.6043], ["Si", 0.4998, 0.0067, 0.6018], ["Si", 0.6698, 0.3418, 0.6048], ["Si", 0.8356, 0.6724, 0.6054], ["Si", 0.8317, 0.1722, 0.6044], ["C", 0.17, 0.671, 0.5912], ["C", 0.3281, 0.0014, 0.5913], ["C", 0.1691, 0.1729, 0.5902], ["C", 0.3378, 0.5072, 0.5915], ["C", 0.5038, 0.8404, 0.59], ["C", 0.5025, 0.3382, 0.5903], ["C", 0.6681, 0.6697, 0.5915], ["C", 0.8351, 0.0071, 0.5905], ["C", 0.6676, 0.1738, 0.5899], ["C", 0.8354, 0.5062, 0.5904], ["C", 0.9991, 0.8371, 0.591], ["C", 0.0007, 0.3371, 0.5905], ["Si", 0.1674, 0.6678, 0.5489], ["Si", 0.3313, 0.9999, 0.549], ["Si", 0.1671, 0.1676, 0.5488], ["Si", 0.3345, 0.5012, 0.5491], ["Si", 0.5006, 0.8343, 0.5485], ["Si", 0.5003, 0.3342, 0.5488], ["Si", 0.667, 0.6668, 0.5491], ["Si", 0.8337, 0.0014, 0.549], ["Si", 0.667, 0.1681, 0.5484], ["Si", 0.8332, 0.5011, 0.5487], ["Si", 0.9997, 0.8338, 0.5492], ["Si", 1.0, 0.3334, 0.5485], ["C", 0.1667, 0.5, 0.5348], ["C", 0.3333, 0.8333, 0.5348], ["C", 0.1667, 1.0, 0.5348], ["C", 0.3333, 0.3333, 0.5348], ["C", 0.5, 0.6667, 0.5348], ["C", 0.5, 0.1667, 0.5348], ["C", 0.6667, 0.5, 0.5348], ["C", 0.8333, 0.8333, 0.5348], ["C", 0.6667, 1.0, 0.5348], ["C", 0.8333, 0.3333, 0.5348], ["C", 0.0, 0.6667, 0.5348], ["C", 0.0, 0.1667, 0.5348], ["Si", 0.1667, 0.5, 0.4931], ["Si", 0.3333, 0.8333, 0.4931], ["Si", 0.1667, 1.0, 0.4931], ["Si", 0.3333, 0.3333, 0.4931], ["Si", 0.5, 0.6667, 0.4931], ["Si", 0.5, 0.1667, 0.4931], ["Si", 0.6667, 0.5, 0.4931], ["Si", 0.8333, 0.8333, 0.4931], ["Si", 0.6667, 1.0, 0.4931], ["Si", 0.8333, 0.3333, 0.4931], ["Si", 0.0, 0.6667, 0.4931], ["Si", 0.0, 0.1667, 0.4931], ["C", 0.1667, 0.6667, 0.4792], ["C", 0.3333, 0.0, 0.4792], ["C", 0.1667, 0.1667, 0.4792], ["C", 0.3333, 0.5, 0.4792], ["C", 0.5, 0.8333, 0.4792], ["C", 0.5, 0.3333, 0.4792], ["C", 0.6667, 0.6667, 0.4792], ["C", 0.8333, 0.0, 0.4792], ["C", 0.6667, 0.1667, 0.4792], ["C", 0.8333, 0.5, 0.4792], ["C", 0.0, 0.8333, 0.4792], ["C", 0.0, 0.3333, 0.4792], ["Si", 0.1667, 0.6667, 0.4376], ["Si", 0.3333, 0.0, 0.4376], ["Si", 0.1667, 0.1667, 0.4376], ["Si", 0.3333, 0.5, 0.4376], ["Si", 0.5, 0.8333, 0.4376], ["Si", 0.5, 0.3333, 0.4376], ["Si", 0.6667, 0.6667, 0.4376], ["Si", 0.8333, 0.0, 0.4376], ["Si", 0.6667, 0.1667, 0.4376], ["Si", 0.8333, 0.5, 0.4376], ["Si", 0.0, 0.8333, 0.4376], ["Si", 0.0, 0.3333, 0.4376], ["C", 1.0, 0.5, 0.4238], ["C", 0.1667, 0.8333, 0.4238], ["C", 0.0, 0.0, 0.4238], ["C", 0.1667, 0.3333, 0.4238], ["C", 0.3333, 0.6667, 0.4238], ["C", 0.3333, 0.1667, 0.4238], ["C", 0.5, 0.5, 0.4238], ["C", 0.6667, 0.8333, 0.4238], ["C", 0.5, 1.0, 0.4238], ["C", 0.6667, 0.3333, 0.4238], ["C", 0.8333, 0.6667, 0.4238], ["C", 0.8333, 0.1667, 0.4238], ["Si", 1.0, 0.5, 0.3821], ["Si", 0.1667, 0.8333, 0.3821], ["Si", 0.0, 0.0, 0.3821], ["Si", 0.1667, 0.3333, 0.3821], ["Si", 0.3333, 0.6667, 0.3821], ["Si", 0.3333, 0.1667, 0.3821], ["Si", 0.5, 0.5, 0.3821], ["Si", 0.6667, 0.8333, 0.3821], ["Si", 0.5, 1.0, 0.3821], ["Si", 0.6667, 0.3333, 0.3821], ["Si", 0.8333, 0.6667, 0.3821], ["Si", 0.8333, 0.1667, 0.3821], ["C", 0.1667, 0.6667, 0.3682], ["C", 0.3333, 0.0, 0.3682], ["C", 0.1667, 0.1667, 0.3682], ["C", 0.3333, 0.5, 0.3682], ["C", 0.5, 0.8333, 0.3682], ["C", 0.5, 0.3333, 0.3682], ["C", 0.6667, 0.6667, 0.3682], ["C", 0.8333, 0.0, 0.3682], ["C", 0.6667, 0.1667, 0.3682], ["C", 0.8333, 0.5, 0.3682], ["C", 0.0, 0.8333, 0.3682], ["C", 0.0, 0.3333, 0.3682], ["H", 0.1667, 0.6667, 0.3446], ["H", 0.3333, 0.0, 0.3446], ["H", 0.1667, 0.1667, 0.3446], ["H", 0.3333, 0.5, 0.3446], ["H", 0.5, 0.8333, 0.3446], ["H", 0.5, 0.3333, 0.3446], ["H", 0.6667, 0.6667, 0.3446], ["H", 0.8333, 0.0, 0.3446], ["H", 0.6667, 0.1667, 0.3446], ["H", 0.8333, 0.5, 0.3446], ["H", 0.0, 0.8333, 0.3446], ["H", 0.0, 0.3333, 0.3446], ["Si", 0.0005, 0.5064, 0.9988], ["Si", 0.165, 0.8386, 0.9995], ["Si", 0.0003, 0.0055, 0.0021], ["Si", 0.1683, 0.3378, 0.998], ["Si", 0.3341, 0.6744, 0.9982], ["Si", 0.3332, 0.1705, 0.0022], ["Si", 0.4959, 0.5021, 0.0003], ["Si", 0.6688, 0.8356, 0.9995], ["Si", 0.5011, 0.0019, 0.0087], ["Si", 0.6645, 0.3362, 0.9972], ["Si", 0.8298, 0.6667, 0.9989], ["Si", 0.8352, 0.1666, 0.9992], ["C", 0.1673, 0.6726, 0.0128], ["C", 0.333, 0.0013, 0.0146], ["C", 0.1675, 0.1715, 0.0148], ["C", 0.3317, 0.5061, 0.013], ["C", 0.5017, 0.8351, 0.0142], ["C", 0.5004, 0.3358, 0.0139], ["C", 0.6654, 0.6681, 0.0137], ["C", 0.8327, 0.002, 0.0145], ["C", 0.6684, 0.1708, 0.0127], ["C", 0.8314, 0.5008, 0.013], ["C", 0.9976, 0.8343, 0.0135], ["C", 0.9998, 0.3367, 0.0124], ["Si", 0.1663, 0.6671, 0.0549], ["Si", 0.3324, 0.9997, 0.0568], ["Si", 0.1668, 0.1684, 0.0559], ["Si", 0.3325, 0.5008, 0.0549], ["Si", 0.5001, 0.8323, 0.0563], ["Si", 0.5007, 0.3347, 0.0554], ["Si", 0.6669, 0.6668, 0.0553], ["Si", 0.8335, 0.0004, 0.0557], ["Si", 0.6681, 0.1688, 0.0559], ["Si", 0.8327, 0.5002, 0.0548], ["Si", 0.9989, 0.8325, 0.0554], ["Si", 0.0004, 0.3341, 0.0546], ["C", 0.1667, 0.5, 0.0693], ["C", 0.3333, 0.8333, 0.0693], ["C", 0.1667, 1.0, 0.0693], ["C", 0.3333, 0.3333, 0.0693], ["C", 0.5, 0.6667, 0.0693], ["C", 0.5, 0.1667, 0.0693], ["C", 0.6667, 0.5, 0.0693], ["C", 0.8333, 0.8333, 0.0693], ["C", 0.6667, 1.0, 0.0693], ["C", 0.8333, 0.3333, 0.0693], ["C", 0.0, 0.6667, 0.0693], ["C", 0.0, 0.1667, 0.0693], ["Si", 0.1667, 0.5, 0.111], ["Si", 0.3333, 0.8333, 0.111], ["Si", 0.1667, 1.0, 0.111], ["Si", 0.3333, 0.3333, 0.111], ["Si", 0.5, 0.6667, 0.111], ["Si", 0.5, 0.1667, 0.111], ["Si", 0.6667, 0.5, 0.111], ["Si", 0.8333, 0.8333, 0.111], ["Si", 0.6667, 1.0, 0.111], ["Si", 0.8333, 0.3333, 0.111], ["Si", 0.0, 0.6667, 0.111], ["Si", 0.0, 0.1667, 0.111], ["C", 0.1667, 0.6667, 0.1249], ["C", 0.3333, 0.0, 0.1249], ["C", 0.1667, 0.1667, 0.1249], ["C", 0.3333, 0.5, 0.1249], ["C", 0.5, 0.8333, 0.1249], ["C", 0.5, 0.3333, 0.1249], ["C", 0.6667, 0.6667, 0.1249], ["C", 0.8333, 0.0, 0.1249], ["C", 0.6667, 0.1667, 0.1249], ["C", 0.8333, 0.5, 0.1249], ["C", 0.0, 0.8333, 0.1249], ["C", 0.0, 0.3333, 0.1249], ["Si", 0.1667, 0.6667, 0.1665], ["Si", 0.3333, 0.0, 0.1665], ["Si", 0.1667, 0.1667, 0.1665], ["Si", 0.3333, 0.5, 0.1665], ["Si", 0.5, 0.8333, 0.1665], ["Si", 0.5, 0.3333, 0.1665], ["Si", 0.6667, 0.6667, 0.1665], ["Si", 0.8333, 0.0, 0.1665], ["Si", 0.6667, 0.1667, 0.1665], ["Si", 0.8333, 0.5, 0.1665], ["Si", 0.0, 0.8333, 0.1665], ["Si", 0.0, 0.3333, 0.1665], ["C", 1.0, 0.5, 0.1803], ["C", 0.1667, 0.8333, 0.1803], ["C", 0.0, 0.0, 0.1803], ["C", 0.1667, 0.3333, 0.1803], ["C", 0.3333, 0.6667, 0.1803], ["C", 0.3333, 0.1667, 0.1803], ["C", 0.5, 0.5, 0.1803], ["C", 0.6667, 0.8333, 0.1803], ["C", 0.5, 1.0, 0.1803], ["C", 0.6667, 0.3333, 0.1803], ["C", 0.8333, 0.6667, 0.1803], ["C", 0.8333, 0.1667, 0.1803], ["Si", 1.0, 0.5, 0.222], ["Si", 0.1667, 0.8333, 0.222], ["Si", 0.0, 0.0, 0.222], ["Si", 0.1667, 0.3333, 0.222], ["Si", 0.3333, 0.6667, 0.222], ["Si", 0.3333, 0.1667, 0.222], ["Si", 0.5, 0.5, 0.222], ["Si", 0.6667, 0.8333, 0.222], ["Si", 0.5, 1.0, 0.222], ["Si", 0.6667, 0.3333, 0.222], ["Si", 0.8333, 0.6667, 0.222], ["Si", 0.8333, 0.1667, 0.222], ["C", 0.1667, 0.6667, 0.2359], ["C", 0.3333, 0.0, 0.2359], ["C", 0.1667, 0.1667, 0.2359], ["C", 0.3333, 0.5, 0.2359], ["C", 0.5, 0.8333, 0.2359], ["C", 0.5, 0.3333, 0.2359], ["C", 0.6667, 0.6667, 0.2359], ["C", 0.8333, 0.0, 0.2359], ["C", 0.6667, 0.1667, 0.2359], ["C", 0.8333, 0.5, 0.2359], ["C", 0.0, 0.8333, 0.2359], ["C", 0.0, 0.3333, 0.2359], ["H", 0.1667, 0.6667, 0.2595], ["H", 0.3333, 0.0, 0.2595], ["H", 0.1667, 0.1667, 0.2595], ["H", 0.3333, 0.5, 0.2595], ["H", 0.5, 0.8333, 0.2595], ["H", 0.5, 0.3333, 0.2595], ["H", 0.6667, 0.6667, 0.2595], ["H", 0.8333, 0.0, 0.2595], ["H", 0.6667, 0.1667, 0.2595], ["H", 0.8333, 0.5, 0.2595], ["H", 0.0, 0.8333, 0.2595], ["H", 0.0, 0.3333, 0.2595], ["N", 0.578, 0.4887, 0.9093], ["Y", 0.6304, 0.9307, 0.7427], ["Y", 0.9437, 0.4681, 0.7264], ["N", 0.9064, 0.099, 0.8144], ["O", 0.3753, 0.2528, 0.8173], ["Al", 0.1387, 0.0471, 0.8875], ["O", 0.3601, 0.6889, 0.8286], ["N", 0.6582, 0.2071, 0.8099], ["O", 0.5081, 0.1223, 0.6904], ["O", 0.7662, 0.4396, 0.7563], ["Y", 0.9472, 0.1337, 0.6743], ["O", 0.4688, 0.7744, 0.7105], ["Y", 0.3927, 0.4575, 0.8281], ["O", 0.3553, 0.951, 0.8151], ["O", 0.3214, 0.1482, 0.9667], ["O", 0.1889, 0.2016, 0.6892], ["N", 0.8692, 0.4981, 0.9009], ["O", 0.3554, 0.6978, 0.6415], ["Y", 0.2985, 0.1071, 0.7796], ["N", 0.9677, 0.3438, 0.6912], ["N", 0.647, 0.6157, 0.6997], ["O", 0.4305, 0.6566, 0.907], ["O", 0.4485, 0.2818, 0.7422], ["O", 0.5856, 0.966, 0.8536], ["N", 0.8843, 0.8015, 0.8273], ["Y", 0.1147, 0.8299, 0.8292], ["O", 0.7612, 0.8079, 0.7483], ["Y", 0.4756, 0.1621, 0.9301], ["O", 0.4972, 0.4966, 0.9645], ["Y", 0.1606, 0.0005, 0.6687], ["Al", 0.6224, 0.064, 0.8879], ["Y", 0.1374, 0.8118, 0.7355], ["Al", 0.5093, 0.1795, 0.6548], ["O", 0.1652, 0.8663, 0.9637], ["N", 0.0081, 0.0192, 0.6423], ["O", 0.0111, 0.0981, 0.8773], ["O", 0.2306, 0.7353, 0.9088], ["O", 0.0087, 0.0159, 0.9659], ["Al", 0.9062, 0.4867, 0.8612], ["O", 0.5039, 0.4878, 0.6429], ["O", 0.3345, 0.4724, 0.6888], ["O", 0.8317, 0.6611, 0.6424], ["Y", 0.6289, 0.5334, 0.7535], ["O", 0.9202, 0.3268, 0.8513], ["Al", 0.9787, 0.6873, 0.6721], ["Y", 0.0272, 0.6978, 0.9272], ["O", 0.9953, 0.5024, 0.6396], ["O", 0.8299, 0.156, 0.9634], ["O", 0.0437, 0.9128, 0.9161], ["O", 0.0785, 0.3817, 0.9054], ["Y", 0.8023, 0.9245, 0.8524], ["O", 0.7406, 0.4838, 0.8498], ["O", 0.6055, 0.5527, 0.8], ["Al", 0.6806, 0.5271, 0.6651], ["Y", 0.2575, 0.3097, 0.7306], ["Al", 0.0491, 0.2497, 0.7888], ["O", 0.1767, 0.3386, 0.9627], ["O", 0.8268, 0.1915, 0.641], ["Y", 0.8307, 0.9752, 0.9331], ["Y", 0.1768, 0.5341, 0.6703], ["O", 0.9144, 0.3056, 0.7793], ["O", 0.1083, 0.663, 0.6957], ["Al", 0.8466, 0.3629, 0.6617], ["O", 0.3425, 0.9976, 0.7411], ["N", 0.3498, 0.1903, 0.6433], ["N", 0.5868, 0.2179, 0.8871], ["O", 0.8076, 0.1357, 0.8991], ["O", 0.8171, 0.6544, 0.9622], ["O", 0.1031, 0.8846, 0.7809], ["O", 0.2241, 0.003, 0.8611], ["O", 0.6006, 0.6477, 0.8536], ["Al", 0.8025, 0.8045, 0.7079], ["O", 0.2598, 0.1624, 0.9161], ["Al", 0.3177, 0.3371, 0.6603], ["Y", 0.2423, 0.6007, 0.8716], ["O", 0.0692, 0.6285, 0.8494], ["Al", 0.9818, 0.2467, 0.8791], ["Al", 0.8281, 0.2172, 0.8183], ["O", 0.4172, 0.5425, 0.7454], ["Al", 0.7237, 0.6233, 0.8303], ["N", 0.116, 0.1554, 0.7649], ["Al", 0.6513, 0.5046, 0.9466], ["Al", 0.4787, 0.613, 0.7082], ["Y", 0.8791, 0.34, 0.9328], ["Al", 0.6781, 0.4207, 0.8879], ["O", 0.4996, 0.0216, 0.6382], ["O", 0.7636, 0.9538, 0.6996], ["O", 0.1323, 0.8084, 0.6426], ["Y", 0.3076, 0.4039, 0.9219], ["O", 0.5145, 0.9688, 0.9203], ["Y", 0.5484, 0.8887, 0.6676], ["N", 0.6731, 0.346, 0.6438], ["O", 0.6464, 0.15, 0.7441], ["O", 0.3491, 0.7048, 0.9632], ["Y", 0.9255, 0.9316, 0.7833], ["Al", 0.1568, 0.0248, 0.9464], ["Al", 0.4738, 0.8795, 0.8201], ["O", 0.1785, 0.3505, 0.6402], ["O", 0.2077, 0.4161, 0.7985], ["Al", 0.5868, 0.6527, 0.8925], ["O", 0.2911, 0.4224, 0.8705], ["N", 0.9831, 0.8272, 0.7003], ["Y", 0.4755, 0.1556, 0.8412], ["N", 0.6583, 0.3361, 0.9592], ["O", 0.5218, 0.8477, 0.7842], ["O", 0.7323, 0.8281, 0.8979], ["O", 0.1332, 0.6216, 0.7547], ["O", 0.8296, 0.5066, 0.6853], ["Al", 0.73, 0.2767, 0.7738], ["Y", 0.3094, 0.6285, 0.7776], ["Al", 0.4955, 0.1514, 0.7272], ["O", 0.6723, 0.8437, 0.6398], ["O", 0.0034, 0.5231, 0.9628], ["O", 0.6711, 0.8405, 0.9642], ["Al", 0.3925, 0.778, 0.9275]]}, "structure_after_r2scan": {"lattice_angstrom": [[9.228, 5.328, 0.0], [-9.228, 5.328, 0.0], [0.0, 0.0, 45.364]], "sites_fractional": [["Si", 1.0, 0.5001, 0.6029], ["Si", 0.1585, 0.8261, 0.6055], ["Si", 0.0004, 0.0018, 0.6055], ["Si", 0.1678, 0.3337, 0.6031], ["Si", 0.3389, 0.672, 0.6048], ["Si", 0.3336, 0.1688, 0.6047], ["Si", 0.5015, 0.4979, 0.6054], ["Si", 0.6704, 0.837, 0.6043], ["Si", 0.4988, 0.0009, 0.6017], ["Si", 0.6676, 0.3356, 0.6045], ["Si", 0.8341, 0.6673, 0.6052], ["Si", 0.831, 0.1675, 0.6039], ["C", 0.1684, 0.6663, 0.5909], ["C", 0.3278, 0.9969, 0.5911], ["C", 0.1681, 0.1682, 0.5901], ["C", 0.3365, 0.5028, 0.5912], ["C", 0.5022, 0.8354, 0.5899], ["C", 0.5012, 0.334, 0.5901], ["C", 0.6669, 0.6663, 0.5917], ["C", 0.8344, 0.0028, 0.5903], ["C", 0.6662, 0.1687, 0.5897], ["C", 0.834, 0.5014, 0.5903], ["C", 0.9979, 0.8323, 0.5908], ["C", 0.0002, 0.3334, 0.5903], ["Si", 0.1671, 0.6669, 0.5489], ["Si", 0.3312, 0.9991, 0.549], ["Si", 0.167, 0.1667, 0.5488], ["Si", 0.3345, 0.5006, 0.549], ["Si", 0.5004, 0.8335, 0.5485], ["Si", 0.5002, 0.3335, 0.5488], ["Si", 0.6668, 0.6663, 0.5493], ["Si", 0.8336, 0.0007, 0.5489], ["Si", 0.6668, 0.1673, 0.5484], ["Si", 0.833, 0.5002, 0.5487], ["Si", 0.9994, 0.833, 0.5491], ["Si", 1.0, 0.3328, 0.5485], ["C", 0.1667, 0.5, 0.5348], ["C", 0.3333, 0.8333, 0.5348], ["C", 0.1667, 1.0, 0.5348], ["C", 0.3333, 0.3333, 0.5348], ["C", 0.5, 0.6667, 0.5348], ["C", 0.5, 0.1667, 0.5348], ["C", 0.6667, 0.5, 0.5348], ["C", 0.8333, 0.8333, 0.5348], ["C", 0.6667, 1.0, 0.5348], ["C", 0.8333, 0.3333, 0.5348], ["C", 0.0, 0.6667, 0.5348], ["C", 0.0, 0.1667, 0.5348], ["Si", 0.1667, 0.5, 0.4931], ["Si", 0.3333, 0.8333, 0.4931], ["Si", 0.1667, 1.0, 0.4931], ["Si", 0.3333, 0.3333, 0.4931], ["Si", 0.5, 0.6667, 0.4931], ["Si", 0.5, 0.1667, 0.4931], ["Si", 0.6667, 0.5, 0.4931], ["Si", 0.8333, 0.8333, 0.4931], ["Si", 0.6667, 1.0, 0.4931], ["Si", 0.8333, 0.3333, 0.4931], ["Si", 0.0, 0.6667, 0.4931], ["Si", 0.0, 0.1667, 0.4931], ["C", 0.1667, 0.6667, 0.4792], ["C", 0.3333, 0.0, 0.4792], ["C", 0.1667, 0.1667, 0.4792], ["C", 0.3333, 0.5, 0.4792], ["C", 0.5, 0.8333, 0.4792], ["C", 0.5, 0.3333, 0.4792], ["C", 0.6667, 0.6667, 0.4792], ["C", 0.8333, 0.0, 0.4792], ["C", 0.6667, 0.1667, 0.4792], ["C", 0.8333, 0.5, 0.4792], ["C", 0.0, 0.8333, 0.4792], ["C", 0.0, 0.3333, 0.4792], ["Si", 0.1667, 0.6667, 0.4376], ["Si", 0.3333, 0.0, 0.4376], ["Si", 0.1667, 0.1667, 0.4376], ["Si", 0.3333, 0.5, 0.4376], ["Si", 0.5, 0.8333, 0.4376], ["Si", 0.5, 0.3333, 0.4376], ["Si", 0.6667, 0.6667, 0.4376], ["Si", 0.8333, 0.0, 0.4376], ["Si", 0.6667, 0.1667, 0.4376], ["Si", 0.8333, 0.5, 0.4376], ["Si", 0.0, 0.8333, 0.4376], ["Si", 0.0, 0.3333, 0.4376], ["C", 1.0, 0.5, 0.4238], ["C", 0.1667, 0.8333, 0.4238], ["C", 0.0, 0.0, 0.4238], ["C", 0.1667, 0.3333, 0.4238], ["C", 0.3333, 0.6667, 0.4238], ["C", 0.3333, 0.1667, 0.4238], ["C", 0.5, 0.5, 0.4238], ["C", 0.6667, 0.8333, 0.4238], ["C", 0.5, 1.0, 0.4238], ["C", 0.6667, 0.3333, 0.4238], ["C", 0.8333, 0.6667, 0.4238], ["C", 0.8333, 0.1667, 0.4238], ["Si", 1.0, 0.5, 0.3821], ["Si", 0.1667, 0.8333, 0.3821], ["Si", 0.0, 0.0, 0.3821], ["Si", 0.1667, 0.3333, 0.3821], ["Si", 0.3333, 0.6667, 0.3821], ["Si", 0.3333, 0.1667, 0.3821], ["Si", 0.5, 0.5, 0.3821], ["Si", 0.6667, 0.8333, 0.3821], ["Si", 0.5, 1.0, 0.3821], ["Si", 0.6667, 0.3333, 0.3821], ["Si", 0.8333, 0.6667, 0.3821], ["Si", 0.8333, 0.1667, 0.3821], ["C", 0.1667, 0.6667, 0.3682], ["C", 0.3333, 0.0, 0.3682], ["C", 0.1667, 0.1667, 0.3682], ["C", 0.3333, 0.5, 0.3682], ["C", 0.5, 0.8333, 0.3682], ["C", 0.5, 0.3333, 0.3682], ["C", 0.6667, 0.6667, 0.3682], ["C", 0.8333, 0.0, 0.3682], ["C", 0.6667, 0.1667, 0.3682], ["C", 0.8333, 0.5, 0.3682], ["C", 0.0, 0.8333, 0.3682], ["C", 0.0, 0.3333, 0.3682], ["H", 0.1667, 0.6667, 0.3446], ["H", 0.3333, 0.0, 0.3446], ["H", 0.1667, 0.1667, 0.3446], ["H", 0.3333, 0.5, 0.3446], ["H", 0.5, 0.8333, 0.3446], ["H", 0.5, 0.3333, 0.3446], ["H", 0.6667, 0.6667, 0.3446], ["H", 0.8333, 0.0, 0.3446], ["H", 0.6667, 0.1667, 0.3446], ["H", 0.8333, 0.5, 0.3446], ["H", 0.0, 0.8333, 0.3446], ["H", 0.0, 0.3333, 0.3446], ["Si", 0.9998, 0.5021, 0.9988], ["Si", 0.1652, 0.8336, 0.9994], ["Si", 0.0006, 0.0014, 0.0014], ["Si", 0.1668, 0.3339, 0.9975], ["Si", 0.3332, 0.6692, 0.9984], ["Si", 0.3326, 0.1672, 0.0016], ["Si", 0.4958, 0.4976, 1.0], ["Si", 0.6672, 0.8304, 0.9995], ["Si", 0.5004, 0.9978, 0.0084], ["Si", 0.6643, 0.3302, 0.9972], ["Si", 0.8289, 0.6619, 0.9986], ["Si", 0.8332, 0.1603, 0.9991], ["C", 0.1668, 0.6683, 0.0129], ["C", 0.3325, 0.9983, 0.0144], ["C", 0.1668, 0.1681, 0.0143], ["C", 0.3314, 0.5015, 0.0128], ["C", 0.5006, 0.8314, 0.0142], ["C", 0.4998, 0.332, 0.0138], ["C", 0.6648, 0.6638, 0.0136], ["C", 0.8329, 0.9973, 0.0143], ["C", 0.6679, 0.1662, 0.0131], ["C", 0.8313, 0.4973, 0.013], ["C", 0.9975, 0.8307, 0.0131], ["C", 0.9986, 0.3326, 0.0122], ["Si", 0.1661, 0.6664, 0.0549], ["Si", 0.3325, 0.9993, 0.0566], ["Si", 0.1667, 0.1681, 0.0555], ["Si", 0.3323, 0.4999, 0.0547], ["Si", 0.5001, 0.832, 0.0563], ["Si", 0.5004, 0.3338, 0.0552], ["Si", 0.6668, 0.666, 0.0551], ["Si", 0.8337, 0.9995, 0.0555], ["Si", 0.6678, 0.1677, 0.0559], ["Si", 0.8324, 0.4995, 0.0547], ["Si", 0.9986, 0.8316, 0.0551], ["Si", 0.0002, 0.3332, 0.0544], ["C", 0.1667, 0.5, 0.0693], ["C", 0.3333, 0.8333, 0.0693], ["C", 0.1667, 1.0, 0.0693], ["C", 0.3333, 0.3333, 0.0693], ["C", 0.5, 0.6667, 0.0693], ["C", 0.5, 0.1667, 0.0693], ["C", 0.6667, 0.5, 0.0693], ["C", 0.8333, 0.8333, 0.0693], ["C", 0.6667, 1.0, 0.0693], ["C", 0.8333, 0.3333, 0.0693], ["C", 0.0, 0.6667, 0.0693], ["C", 0.0, 0.1667, 0.0693], ["Si", 0.1667, 0.5, 0.111], ["Si", 0.3333, 0.8333, 0.111], ["Si", 0.1667, 1.0, 0.111], ["Si", 0.3333, 0.3333, 0.111], ["Si", 0.5, 0.6667, 0.111], ["Si", 0.5, 0.1667, 0.111], ["Si", 0.6667, 0.5, 0.111], ["Si", 0.8333, 0.8333, 0.111], ["Si", 0.6667, 1.0, 0.111], ["Si", 0.8333, 0.3333, 0.111], ["Si", 0.0, 0.6667, 0.111], ["Si", 0.0, 0.1667, 0.111], ["C", 0.1667, 0.6667, 0.1249], ["C", 0.3333, 0.0, 0.1249], ["C", 0.1667, 0.1667, 0.1249], ["C", 0.3333, 0.5, 0.1249], ["C", 0.5, 0.8333, 0.1249], ["C", 0.5, 0.3333, 0.1249], ["C", 0.6667, 0.6667, 0.1249], ["C", 0.8333, 0.0, 0.1249], ["C", 0.6667, 0.1667, 0.1249], ["C", 0.8333, 0.5, 0.1249], ["C", 0.0, 0.8333, 0.1249], ["C", 0.0, 0.3333, 0.1249], ["Si", 0.1667, 0.6667, 0.1665], ["Si", 0.3333, 0.0, 0.1665], ["Si", 0.1667, 0.1667, 0.1665], ["Si", 0.3333, 0.5, 0.1665], ["Si", 0.5, 0.8333, 0.1665], ["Si", 0.5, 0.3333, 0.1665], ["Si", 0.6667, 0.6667, 0.1665], ["Si", 0.8333, 0.0, 0.1665], ["Si", 0.6667, 0.1667, 0.1665], ["Si", 0.8333, 0.5, 0.1665], ["Si", 0.0, 0.8333, 0.1665], ["Si", 0.0, 0.3333, 0.1665], ["C", 1.0, 0.5, 0.1803], ["C", 0.1667, 0.8333, 0.1803], ["C", 0.0, 0.0, 0.1803], ["C", 0.1667, 0.3333, 0.1803], ["C", 0.3333, 0.6667, 0.1803], ["C", 0.3333, 0.1667, 0.1803], ["C", 0.5, 0.5, 0.1803], ["C", 0.6667, 0.8333, 0.1803], ["C", 0.5, 1.0, 0.1803], ["C", 0.6667, 0.3333, 0.1803], ["C", 0.8333, 0.6667, 0.1803], ["C", 0.8333, 0.1667, 0.1803], ["Si", 1.0, 0.5, 0.222], ["Si", 0.1667, 0.8333, 0.222], ["Si", 0.0, 0.0, 0.222], ["Si", 0.1667, 0.3333, 0.222], ["Si", 0.3333, 0.6667, 0.222], ["Si", 0.3333, 0.1667, 0.222], ["Si", 0.5, 0.5, 0.222], ["Si", 0.6667, 0.8333, 0.222], ["Si", 0.5, 1.0, 0.222], ["Si", 0.6667, 0.3333, 0.222], ["Si", 0.8333, 0.6667, 0.222], ["Si", 0.8333, 0.1667, 0.222], ["C", 0.1667, 0.6667, 0.2359], ["C", 0.3333, 0.0, 0.2359], ["C", 0.1667, 0.1667, 0.2359], ["C", 0.3333, 0.5, 0.2359], ["C", 0.5, 0.8333, 0.2359], ["C", 0.5, 0.3333, 0.2359], ["C", 0.6667, 0.6667, 0.2359], ["C", 0.8333, 0.0, 0.2359], ["C", 0.6667, 0.1667, 0.2359], ["C", 0.8333, 0.5, 0.2359], ["C", 0.0, 0.8333, 0.2359], ["C", 0.0, 0.3333, 0.2359], ["H", 0.1667, 0.6667, 0.2595], ["H", 0.3333, 0.0, 0.2595], ["H", 0.1667, 0.1667, 0.2595], ["H", 0.3333, 0.5, 0.2595], ["H", 0.5, 0.8333, 0.2595], ["H", 0.5, 0.3333, 0.2595], ["H", 0.6667, 0.6667, 0.2595], ["H", 0.8333, 0.0, 0.2595], ["H", 0.6667, 0.1667, 0.2595], ["H", 0.8333, 0.5, 0.2595], ["H", 0.0, 0.8333, 0.2595], ["H", 0.0, 0.3333, 0.2595], ["N", 0.5803, 0.4684, 0.9092], ["Y", 0.6297, 0.9095, 0.7437], ["Y", 0.9422, 0.4519, 0.7251], ["N", 0.9003, 0.0659, 0.8133], ["O", 0.3753, 0.2249, 0.8175], ["Al", 0.137, 0.0243, 0.8868], ["O", 0.3575, 0.6593, 0.8291], ["N", 0.6569, 0.1801, 0.8085], ["O", 0.5022, 0.107, 0.6902], ["O", 0.7663, 0.4176, 0.7559], ["Y", 0.9364, 0.1146, 0.6741], ["O", 0.4665, 0.7552, 0.7113], ["Y", 0.3929, 0.4304, 0.8279], ["O", 0.3546, 0.9225, 0.8154], ["O", 0.3199, 0.1436, 0.9659], ["O", 0.182, 0.1873, 0.6891], ["N", 0.8731, 0.4747, 0.9005], ["O", 0.351, 0.6875, 0.6412], ["Y", 0.2979, 0.0796, 0.7799], ["N", 0.9645, 0.3284, 0.6901], ["N", 0.6444, 0.5977, 0.6992], ["O", 0.4286, 0.6337, 0.9073], ["O", 0.4474, 0.2599, 0.742], ["O", 0.5847, 0.9424, 0.8538], ["N", 0.8851, 0.7723, 0.8268], ["Y", 0.1143, 0.7996, 0.8291], ["O", 0.7586, 0.7821, 0.7484], ["Y", 0.4787, 0.1431, 0.9309], ["O", 0.4971, 0.4874, 0.9641], ["Y", 0.1555, 0.9879, 0.6688], ["Al", 0.6212, 0.0406, 0.8885], ["Y", 0.1411, 0.7906, 0.7348], ["Al", 0.5067, 0.1679, 0.6548], ["O", 0.1681, 0.8577, 0.9632], ["N", 0.0058, 0.0079, 0.642], ["O", 0.0089, 0.0736, 0.876], ["O", 0.2264, 0.7094, 0.9086], ["O", 0.01, 0.0082, 0.965], ["Al", 0.9033, 0.4566, 0.8606], ["O", 0.5018, 0.4798, 0.6425], ["O", 0.3324, 0.4558, 0.6891], ["O", 0.8295, 0.6512, 0.6422], ["Y", 0.6274, 0.5104, 0.7536], ["O", 0.914, 0.2944, 0.8507], ["Al", 0.9786, 0.673, 0.6712], ["Y", 0.0254, 0.6808, 0.9268], ["O", 0.9942, 0.4956, 0.6395], ["O", 0.825, 0.1428, 0.9635], ["O", 0.0406, 0.8945, 0.9159], ["O", 0.0816, 0.357, 0.9035], ["Y", 0.8018, 0.8944, 0.8517], ["O", 0.7374, 0.4546, 0.85], ["O", 0.6042, 0.5258, 0.8001], ["Al", 0.6787, 0.5137, 0.6647], ["Y", 0.2547, 0.2872, 0.7313], ["Al", 0.0471, 0.2189, 0.7887], ["O", 0.1701, 0.3336, 0.9619], ["O", 0.8268, 0.1847, 0.6403], ["Y", 0.8251, 0.9537, 0.9332], ["Y", 0.1761, 0.518, 0.6701], ["O", 0.9144, 0.2771, 0.7792], ["O", 0.1087, 0.649, 0.6945], ["Al", 0.8449, 0.3516, 0.6611], ["O", 0.346, 0.9754, 0.741], ["N", 0.347, 0.1794, 0.6431], ["N", 0.5849, 0.1941, 0.8876], ["O", 0.8066, 0.1142, 0.9], ["O", 0.8148, 0.6452, 0.9618], ["O", 0.1049, 0.8561, 0.7805], ["O", 0.2175, 0.9738, 0.8606], ["O", 0.6028, 0.625, 0.8534], ["Al", 0.8008, 0.7846, 0.7083], ["O", 0.2602, 0.1409, 0.9149], ["Al", 0.3143, 0.3244, 0.6603], ["Y", 0.2386, 0.5711, 0.872], ["O", 0.0665, 0.595, 0.8481], ["Al", 0.9747, 0.2172, 0.8788], ["Al", 0.8238, 0.1859, 0.8175], ["O", 0.4155, 0.5194, 0.7456], ["Al", 0.723, 0.5949, 0.8304], ["N", 0.1146, 0.1251, 0.7646], ["Al", 0.65, 0.4899, 0.9469], ["Al", 0.4764, 0.5941, 0.7088], ["Y", 0.8994, 0.3289, 0.9334], ["Al", 0.6799, 0.397, 0.8888], ["O", 0.4988, 0.0119, 0.6381], ["O", 0.7606, 0.9333, 0.7006], ["O", 0.1322, 0.8015, 0.642], ["Y", 0.3102, 0.3816, 0.9219], ["O", 0.5114, 0.9454, 0.9204], ["Y", 0.5376, 0.872, 0.6682], ["N", 0.6696, 0.3359, 0.6435], ["O", 0.6486, 0.1302, 0.7431], ["O", 0.3463, 0.695, 0.9634], ["Y", 0.9254, 0.9011, 0.7831], ["Al", 0.1563, 0.0103, 0.9459], ["Al", 0.4706, 0.8493, 0.8208], ["O", 0.1794, 0.3423, 0.6397], ["O", 0.2075, 0.3863, 0.7977], ["Al", 0.5847, 0.6297, 0.8922], ["O", 0.3023, 0.4025, 0.8711], ["N", 0.9824, 0.8098, 0.7002], ["Y", 0.4804, 0.1302, 0.8407], ["N", 0.6575, 0.324, 0.9593], ["O", 0.518, 0.8184, 0.7848], ["O", 0.729, 0.806, 0.8979], ["O", 0.1364, 0.5977, 0.7529], ["O", 0.8295, 0.4935, 0.6846], ["Al", 0.7336, 0.255, 0.7731], ["Y", 0.3057, 0.6018, 0.7781], ["Al", 0.4961, 0.1316, 0.7274], ["O", 0.6715, 0.8449, 0.6399], ["O", 0.0043, 0.5161, 0.9628], ["O", 0.6657, 0.829, 0.9643], ["Al", 0.3898, 0.7559, 0.9273]]}, "definitions": "The barrier for holes is the channel's valence edge less the insulator's, and that for electrons is the insulator's conduction edge less the channel's. By our own rule, the glass's valence edge passes over one filled level for every 20 anions, which in oxides usually puts it 0.2 to 0.7 eV under the highest, and with nitrogen can put it further. Its conduction edge passes over up to as many empty levels that are spread over fewer than ten atoms.", "run_times": ["r²SCAN and HSE06 on the channel's crystal (8 atoms): 8 s on 16 vCPUs (Intel Xeon).", "melt, quench and vibrations of the glass with PET-MAD, 6 runs (109 atoms): 2,263 to 2,664 s each on 4 vCPUs (AMD EPYC).", "r²SCAN relaxation of the glass in the DFT code, 6 runs (109 atoms): 154 to 628 s each on 16 vCPUs (AMD EPYC, Intel Xeon).", "levels of the glass in the DFT code, once with HSE06 and twice with dielectric-dependent PBE0, 6 runs (109 atoms): 159 to 283 s each on 16 vCPUs (AMD EPYC).", "melt and quench of the insulator on the channel with PET-MAD, 10 runs (283 atoms): 1,010 to 1,632 s each on 16 vCPUs (AMD EPYC, Intel Xeon).", "r²SCAN relaxation of the stack in the DFT code, 10 runs (379 atoms): 180 to 387 s each on 16 vCPUs (AMD EPYC, Intel Xeon)."]}